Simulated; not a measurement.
{"formula": "NaHgBr3", "space_group": "P-1", "property": "relaxed structure and formation energy", "method": {"name": "r²SCAN+rVV10", "program": "dft"}, "notes": ["DFT took every step of the relaxation. No distortion of lower symmetry was looked for, except any that an order of spins or orbitals brings, so the crystal may be unstable against one.", "The values with spin–orbit coupling rest on a further run, with no atom moved. All the others leave it out.", "The hull is built from a list of measured and predicted phases of these elements, in the same method. Most of those were relaxed by a learned potential and then loosely by DFT, which in a few left the potential's cell as it was.", "A label such as Br1 counts that element's sites, in the structure's order.", "The formation energy is relative to bcc Na, solid Hg and solid Br₂.", "Our list of phases has no other structure of this formula, so none was compared.", "The gap of a halide in r²SCAN+rVV10 is typically 25 to 35% too narrow, by our tests."], "caution": "Some of these results are doubtful; see the notes after them.", "structure": {"cell": {"a": 6.816, "b": 7.246, "c": 8.026, "alpha": 120.15, "beta": 96.75, "gamma": 110.46}, "sites": [["Na", "2i", 0.1592, 0.3033, 0.3526], ["Hg", "2i", 0.3805, 0.7339, 0.1898], ["Br", "2i", 0.0887, 0.8186, 0.0575], ["Br", "2i", 0.2396, 0.8112, 0.5539], ["Br", "2i", 0.4554, 0.5179, 0.769]], "relaxed_in": "r²SCAN+rVV10", "before_relaxation": {"source": "a calculated one from the Alexandria database", "space_group": "P-1", "cell": {"a": 5.91, "b": 8.022, "c": 8.63, "alpha": 113.4, "beta": 92.84, "gamma": 108.63}, "sites": [["Na", "2i", 0.2477, 0.2175, 0.3534], ["Hg", "2i", 0.3631, 0.7467, 0.245], ["Br", "2i", 0.0936, 0.8256, 0.0693], ["Br", "2i", 0.2582, 0.8526, 0.5894], ["Br", "2i", 0.4265, 0.4788, 0.7333]]}}, "values": {"formation_energy_eV_per_atom": -1.01, "energy_above_hull_meV_per_atom": 36, "cohesive_energy_eV_per_atom": 2.27, "band_gap_eV": 2.47, "gap_is_direct": false, "least_direct_gap_eV": 2.61, "density_g_per_cm3": 5.14, "volume_Å3_per_atom": 29.94, "magnetic_order": "none", "formation_energy_with_spin_orbit_eV_per_atom": -1.005, "band_gap_with_spin_orbit_eV": 2.44, "least_direct_gap_with_spin_orbit_eV": 2.56, "dimensions_of_bonding": 3, "is_polar": false, "nearest_neighbours_Å": {"Hg–Br": 2.54, "Na–Br": 2.86}, "neighbours": {"Na": "6 Br at 2.86 to 3.03 Å [NaBr₆ octahedron, angles 77 to 111°]", "Hg": "5 Br at 2.54 to 3.13 Å [1 more Br at 3.43 Å]", "Br1": "1 Hg at 2.54 Å and 2 Na at 2.89 and 3.03 Å", "Br2": "2 Hg at 2.79 and 3.03 Å and 2 Na at 2.86 and 2.98 Å", "Br3": "2 Hg at 2.58 and 3.13 Å and 2 Na at 2.94 and 3.00 Å"}, "shortest_distances_of_other_pairs_Å": {"Na–Hg": 3.87}, "lowest_mixture_of_other_formulas": [{"formula": "HgBr2", "space_group": "Cmc2_1", "share_of_atoms": 0.6, "formation_energy_eV_per_atom": -0.542, "structure_is_from": "the Materials Project"}, {"formula": "NaBr", "space_group": "Fm-3m", "share_of_atoms": 0.4, "formation_energy_eV_per_atom": -1.8, "structure_is_from": "the Materials Project"}], "energy_above_that_mixture_meV_per_atom": 36}, "notes_on_the_results": {"notes": ["The crystal's relaxation moved far from the starting structure.", "Through its 6 Br, Na shares edges with 3 Na and 1 Hg, and corners with 8 Hg. Through its 5 Br, Hg shares edges with 1 Na and 2 Hg, and corners with 8 Na.", "The crystal's strongest bonds, judged by their lengths, formed layers before its relaxation, and now form a three-dimensional network. A bond that joins them, Na–Br, has shortened from 3.91 to 3.03 Å.", "Started from a learned potential's guess instead, DFT relaxes the crystal into another form, which isn't clearly lower.", "No moments survive from a start with parallel spins.", "The band gap is indirect, from a point near k = (0.06, −0.22, 0) to Γ. At their nearest, the two edges' k-points lie 0.23 Å⁻¹ apart. The least direct gap lies at a point near k = (0, 0.06, 0). Here k is in the reciprocal axes of the conventional cell."], "on_the_method": {"known_error": "On compounds with a large volume per atom in our tests, it missed measured formation enthalpies by 0.06 eV per atom and volumes by 1.7% on average. Its competing phases and elements may have used any of our builds. Put on one zero, their energies agreed within 0.13 meV per atom in nine of ten, but about one magnetic run in fifty ended in another state."}}, "run_times": {"relaxation_and_ground_state": ["The learned potential PET-MAD, first guess at the structure, which DFT may not use (10 atoms): 10 s on 4 vCPUs (AMD EPYC).", "r²SCAN+rVV10 single point, 3 runs (10 atoms): from 5 s (36 k-points, spin-polarised) to 13 s (150 k-points) on 16 vCPUs, summing to 26 s.", "r²SCAN+rVV10 single point (10 atoms, 3×3×3 k-mesh): 20 s on 4 vCPUs (Intel Xeon).", "r²SCAN+rVV10 relaxation, 6 runs (10 atoms): from 5 s (36 k-points, 2 steps) to 22 s (36 k-points, 14 steps) on 16 vCPUs, summing to 74 s.", "r²SCAN+rVV10 single point with band energies (10 atoms, 36 k-points, bands at 125 k-points): 5 s on 16 vCPUs (AMD EPYC).", "r²SCAN+rVV10 single point with band energies, 2 runs (10 atoms, 36 k-points): 16 s (bands at 22 k-points) and 17 s (bands at 15 k-points) on 4 vCPUs (Intel Xeon).", "r²SCAN+rVV10+SOC single point with band energies (10 atoms, 3×3×3 k-mesh, bands at 16 k-points): 11 s on 16 vCPUs (Intel Xeon).", "Together these used 35 vCPU-minutes."]}}